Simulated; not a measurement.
{"material": "Al0.75Sc0.25N with La on 16.7% of the cation sites, as a (0001) film at -2% biaxial strain", "wanted": "its permittivity, stiffness and piezoelectric constants", "series": ["Wurtzites with 8 La on cation sites, in a cell of 48 formula units, as a film at -2% strain: the host changes", "Al0.75Sc0.25N with 8 X on cation sites, in a cell of 48 formula units, as a film at -2% strain: the element X changes", "Al0.75Sc0.25N with n La on cation sites, in a cell of 48 formula units, as a film at -2% strain: the number n changes", "Al0.75Sc0.25N with 8 La on cation sites, in a cell of 48 formula units, as a film: the strain changes"], "method": "Plane-wave PAW DFT in our DFT code, at 0 K, in a neutral periodic cell of 48 formula units, Al28Sc12La8N48, with a smooth cutoff centred at 570 eV (510 in HSE06). Structures were searched with the learned potential PET-MAD, and relaxed on the forces of r²SCAN+rVV10. The cations are in one fixed quasi-random arrangement. The film is a bulk cell with no surfaces, whose plane is held at this strain from the same composition's stress-free wurtzite phase (positive is tensile). Its height is free. Values in r²SCAN, PBEsol and LDA are each relaxed again in that functional, on its own lattice. Gaps are between the last filled and the first empty level on four k-points that include Γ, after a search for lower electronic states, and HSE06's are on the r²SCAN+rVV10 structures. Optical permittivities and Born charges are by perturbation theory, on k-points that our DFT code refines. The ions' harmonic response, the stiffness and the Berry phases are by finite differences on the k-point (¼, ¼, ¼).", "definitions": "Permittivities are relative and at fixed strain, stiffnesses are at fixed field, and piezoelectric constants are the proper ones. All are those of one domain, with no part from moving walls, hopping defects or a change of phase. Axis 3 is c, from a cation to the anion that it bonds along c, and the tensors are averaged about it. d33f = e33/C33 and e31f = e31 − e33·C13/C33 are a clamped film's, kt² = e33²/(e33² + ε₀·ε33·C33), and the sound speed is the longitudinal one at open circuit. Stiffnesses are the slopes of the stress in the strained state, and C13 is that of σ3. The effective polar frequency is that at which one vibration with all the Born charges' strength would give the ions' part of the permittivity. The shifts are means along axis 3, for a field or a strain along it, and linearity is tested only there. Coordinations are Hoppe's effective ones.", "known_errors": ["Mean errors of r²SCAN+rVV10 against measurements at room temperature, with marks that were set beforehand: undoped wurtzites' stiffness, 5% on 15 values (mark 10%); undoped wurtzites' piezoelectric constants, 17% on 6 values (mark 20%); undoped wurtzites' static permittivity, 8% on 5 values (mark 15%); AlScN's stiffness, 5% on 14 values (mark 10%) and 8% on 6 changes with doping (mark 50%); AlScN's piezoelectric constants e, 10% on 11 values (mark 20%) and 22% on 2 changes with doping (mark 50%); AlScN's piezoelectric constants d, 13% on 7 values (mark 30%); d33 in wurtzite alloys other than AlScN, 57% on 4 values (mark 30%), which misses; their gain in d33, 37% on 6 changes with doping (mark 50%); AlN alloys' coupling, 36% on 7 values (mark 30%) and 65% on 2 changes with doping (mark 50%), which misses; AlN alloys' sound speed, 6% on 5 values (mark 7%) and 20% on 3 changes with doping (mark 50%); AlN alloys' static permittivity, 19% on 8 values (mark 20%); wurtzites' optical permittivity, 12% on 11 values (mark 10%) and 37% on 5 changes with doping (mark 50%), which misses.", "For AlN and its alloys alone, the sizes were off by these amounts: static permittivity −35 to +15% (9 values); constants e −13 to +24% (14 values); constants d −22 to +28% (9 values); coupling −4 to +94% (7 values); stiffness −16 to +14% (19 values); optical permittivity −6 to −3% (3 values).", "Most alloys' measured values are films' or resonators', and laboratories differ by up to about half, so that error may not all be the method's. Strained films, GaN's piezoelectric constants and hosts other than AlN, GaN and ZnO weren't checked against measurements.", "Against denser k-meshes, in three alloys, the semilocal permittivities, stiffnesses and e33 moved by 0.2% at most, and the shears' e by under 2%.", "In 8 polar cells VASP, along our DFT code's patterns of shifts, differed on average by 12.6% in the ions' part of ε33, 1.2% in e33 and 0.3% in C33.", "In 12 nitride alloys, the standard deviation between two or three quasi-random arrangements was 0 to 8% in e33, 1 to 12% in d33f and 0 to 5% in ε33."], "phases": {"wurtzite": {"static_permittivity_33": {"r²SCAN+rVV10": 15.38, "r²SCAN": 15.54, "PBEsol": 16.26, "LDA": 16.0}, "static_permittivity_11": {"r²SCAN+rVV10": 12.85, "r²SCAN": 12.78, "PBEsol": 13.66, "LDA": 13.65}, "optical_permittivity_33": {"r²SCAN+rVV10": 5.83, "r²SCAN": 5.79, "PBEsol": 6.42, "LDA": 6.39}, "optical_permittivity_11": {"r²SCAN+rVV10": 5.71, "r²SCAN": 5.67, "PBEsol": 6.28, "LDA": 6.27}, "e33_C_per_m2": {"r²SCAN+rVV10": 1.44, "r²SCAN": 1.41, "PBEsol": 1.56, "LDA": 1.62}, "e31_C_per_m2": {"r²SCAN+rVV10": -0.81, "r²SCAN": -0.75, "PBEsol": -0.85, "LDA": -0.92}, "e15_C_per_m2": {"r²SCAN+rVV10": -0.75, "r²SCAN": -0.71, "PBEsol": -0.77, "LDA": -0.83}, "d33f_pm_per_V": {"r²SCAN+rVV10": 5.75, "r²SCAN": 5.71, "PBEsol": 6.73, "LDA": 6.68}, "e31f_C_per_m2": {"r²SCAN+rVV10": -1.48, "r²SCAN": -1.4, "PBEsol": -1.62, "LDA": -1.74}, "thickness_coupling_kt2_percent": {"r²SCAN+rVV10": 5.7, "r²SCAN": 5.5, "PBEsol": 6.8, "LDA": 7.1}, "C33_GPa": {"r²SCAN+rVV10": 250, "r²SCAN": 246, "PBEsol": 232, "LDA": 243}, "C11_GPa": {"r²SCAN+rVV10": 222, "r²SCAN": 225, "PBEsol": 209, "LDA": 214}, "C12_GPa": {"r²SCAN+rVV10": 138, "r²SCAN": 135, "PBEsol": 132, "LDA": 138}, "C13_GPa": {"r²SCAN+rVV10": 116, "r²SCAN": 114, "PBEsol": 116, "LDA": 123}, "C44_GPa": {"r²SCAN+rVV10": 54, "r²SCAN": 55, "PBEsol": 50, "LDA": 50}, "sound_speed_along_c_km_per_s": {"r²SCAN+rVV10": 7.89, "r²SCAN": 7.85, "PBEsol": 7.63, "LDA": 7.74}, "gap_eV": {"r²SCAN+rVV10": 2.51, "r²SCAN": 2.54, "PBEsol": 2.08, "LDA": 2.11, "HSE06": 3.29}, "lattice_constants_A": {"r²SCAN+rVV10": [3.296, 5.314], "r²SCAN": [3.302, 5.326], "PBEsol": [3.3, 5.297], "LDA": [3.273, 5.251]}, "what_explains_them_in_r²SCAN+rVV10": {"c_over_a": 1.612, "mean_u": 0.3838, "least_and_most_buckling_of_a_column_A": [0.27, 0.81], "volume_per_cation_site_A3": 25.0, "density_g_per_cm3": 4.259, "by_element": {"Al": {"coordination": 3.9, "bond_A": 1.91, "bader_charge_e": 2.48, "born_charge_11_33_e": [2.65, 2.75], "shift_against_N_pm_per_MV_per_cm": 0.33, "shift_against_N_pm_per_percent_of_strain": 0.57}, "La": {"coordination": 4.0, "bond_A": 2.332, "bader_charge_e": 1.79, "born_charge_11_33_e": [3.9, 3.96], "shift_against_N_pm_per_MV_per_cm": 0.5, "shift_against_N_pm_per_percent_of_strain": 1.66}, "Sc": {"coordination": 4.0, "bond_A": 2.094, "bader_charge_e": 1.87, "born_charge_11_33_e": [3.14, 3.27], "shift_against_N_pm_per_MV_per_cm": 0.52, "shift_against_N_pm_per_percent_of_strain": 1.84}, "N": {"coordination": 3.4, "bond_A": 1.957, "bader_charge_e": -2.21, "born_charge_11_33_e": [-2.98, -3.08]}}, "mean_stress_in_the_plane_GPa": -4.8, "effective_polar_frequency_11_33_per_cm": [489, 438], "ions'_part_of_the_permittivity_33": {"linear": 9.55, "between fields of ±1 MV/cm": 9.53}, "with_the_ions_clamped": {"e33_C_per_m2": -0.75, "C33_GPa": 353}, "ions'_part_of_e33_C_per_m2": {"linear": 2.18, "between strains of ±0.5%": 2.19}}}}, "changes": {"from": "Al0.75Sc0.25N with La on 16.7% of the cation sites, as a (0001) film at 0% biaxial strain", "the wurtzite phase's static permittivity along c": {"r²SCAN+rVV10": -0.66, "r²SCAN": -0.67, "PBEsol": -0.75, "LDA": -0.69, "methods_agree_on_the_sign": "yes"}, "the wurtzite phase's e33, in C/m²": {"r²SCAN+rVV10": -0.55, "r²SCAN": -0.52, "PBEsol": -0.6, "LDA": -0.65, "methods_agree_on_the_sign": "yes"}, "the wurtzite phase's d33 with its plane clamped, in pm/V": {"r²SCAN+rVV10": -3.49, "r²SCAN": -3.3, "PBEsol": -4.34, "LDA": -4.57, "methods_agree_on_the_sign": "yes"}, "the wurtzite phase's thickness coupling kt², in %": {"r²SCAN+rVV10": -5.8, "r²SCAN": -5.3, "PBEsol": -6.9, "LDA": -7.6, "methods_agree_on_the_sign": "yes"}, "the wurtzite phase's C33, in GPa": {"r²SCAN+rVV10": 35, "r²SCAN": 31, "PBEsol": 37, "LDA": 41, "methods_agree_on_the_sign": "yes"}}, "r²SCAN+rVV10_structure_of_the_wurtzite_phase": {"cell_A": [[9.889, 0.0, 0.0], [0.0, 11.419, 0.0], [0.0, 0.0, 10.628]], "fractional_positions": {"Al": "0.0055 0.0005 0.0038; 0.1647 0.2398 0.0222; 0.9971 0.1575 0.2464; 0.1680 0.4142 0.2231; 0.9956 0.0036 0.4946; 0.9985 0.1472 0.7507; 0.0040 0.4903 0.0189; 0.1667 0.9293 0.2523; 0.0052 0.5138 0.5068; 0.1546 0.7631 0.5171; 0.9997 0.6751 0.7578; 0.1594 0.9208 0.7485; 0.3479 0.1645 0.2512; 0.4996 0.4069 0.2621; 0.5162 0.2501 0.4880; 0.3401 0.4983 0.0191; 0.4945 0.7541 0.0119; 0.5033 0.9262 0.2476; 0.4832 0.7518 0.4899; 0.4910 0.9166 0.7571; 0.8527 0.2386 0.0013; 0.6702 0.1712 0.2388; 0.8372 0.2447 0.4948; 0.6742 0.1564 0.7569; 0.8389 0.7582 0.0158; 0.8346 0.9335 0.2424; 0.6515 0.4943 0.4853; 0.8466 0.9195 0.7727", "La": "0.1744 0.2593 0.4795; 0.1686 0.4162 0.7850; 0.0186 0.6717 0.2565; 0.6629 0.0206 0.5100; 0.8323 0.4010 0.7289; 0.6754 0.4791 0.0063; 0.8059 0.7559 0.5071; 0.6541 0.6744 0.7734", "Sc": "0.1688 0.7519 0.9811; 0.3226 0.9911 0.0090; 0.4926 0.2492 0.9953; 0.3350 0.9864 0.4873; 0.3330 0.1552 0.7502; 0.4894 0.4064 0.7177; 0.3381 0.6850 0.2465; 0.3293 0.5178 0.4714; 0.3338 0.6731 0.7348; 0.6684 0.9981 0.9817; 0.8383 0.3951 0.2701; 0.6581 0.6724 0.2311", "N": "0.0073 0.0029 0.1846; 0.1708 0.2393 0.2082; 0.9803 0.1583 0.4247; 0.1481 0.4503 0.4084; 0.9975 0.9932 0.6850; 0.1525 0.2283 0.7000; 0.0070 0.1584 0.9416; 0.1754 0.4111 0.0105; 0.9951 0.4813 0.1900; 0.1901 0.7858 0.1675; 0.0072 0.6729 0.4726; 0.1466 0.9169 0.4357; 0.0067 0.5273 0.6837; 0.1554 0.7614 0.7033; 0.9879 0.6516 0.9523; 0.1520 0.9247 0.9254; 0.3346 0.0058 0.2095; 0.5018 0.2520 0.1917; 0.3754 0.1559 0.4291; 0.4963 0.4044 0.4411; 0.3293 0.9866 0.6927; 0.5217 0.2254 0.6714; 0.3181 0.1639 0.9501; 0.4634 0.4129 0.9176; 0.3465 0.4969 0.2020; 0.4958 0.7749 0.1832; 0.3111 0.6976 0.4467; 0.5026 0.8995 0.4208; 0.3306 0.5074 0.6630; 0.4905 0.7765 0.6657; 0.3510 0.6546 0.9457; 0.4873 0.9006 0.9338; 0.6627 0.0098 0.1932; 0.8394 0.2296 0.1781; 0.6791 0.2043 0.4126; 0.8419 0.4181 0.4718; 0.6681 0.9899 0.7477; 0.8333 0.2010 0.6689; 0.6827 0.1838 0.9324; 0.8796 0.3927 0.9475; 0.6635 0.4817 0.2203; 0.8280 0.7752 0.1948; 0.6147 0.6472 0.4280; 0.8473 0.9349 0.4184; 0.6467 0.5015 0.6631; 0.8502 0.7652 0.7269; 0.6682 0.6840 0.9986; 0.8526 0.9149 0.9524"}}, "run_times": ["one phase's search with PET-MAD, and its r²SCAN+rVV10 relaxations in our DFT code, 2 runs (96 atoms): 244 to 362 s each on 4 vCPUs (AMD EPYC).", "one phase's r²SCAN+rVV10 relaxations in our DFT code as a clamped film, with starts and steps from PET-MAD (96 atoms): 183 s on 8 vCPUs (Intel Xeon).", "r²SCAN+rVV10 relaxations and responses to fields and strains, for 1 phase, in our DFT code (96 atoms): 2,019 s on 16 vCPUs (Intel Xeon).", "the phases relaxed again in r²SCAN, in our DFT code, with steps from PET-MAD (96 atoms): 464 s on 8 vCPUs (Intel Xeon).", "r²SCAN relaxations and responses to fields and strains, for 1 phase, in our DFT code (96 atoms): 1,222 s on 16 vCPUs (Intel Xeon).", "the phases relaxed again in PBEsol, in our DFT code, with steps from PET-MAD (96 atoms): 337 s on 8 vCPUs (Intel Xeon).", "PBEsol relaxations and responses to fields and strains, for 1 phase, in our DFT code (96 atoms): 421 s on 16 vCPUs (AMD EPYC).", "the phases relaxed again in LDA, in our DFT code, with steps from PET-MAD (96 atoms): 345 s on 8 vCPUs (Intel Xeon).", "LDA relaxations and responses to fields and strains, for 1 phase, in our DFT code (96 atoms): 505 s on 16 vCPUs (Intel Xeon).", "HSE06 single points in our DFT code, with a search for lower electronic states (96 atoms): 304 s on 16 vCPUs (Intel Xeon 6975P-C)."]}